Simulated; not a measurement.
{"formula": "ScTaO4", "space_group": "Pnc2", "property": "point defect", "of": {"defect": "N on O's site", "site": ["O", "4c", 0.342, 0.738, 0.5638]}, "method": {"name": "HSE06 supercell at one k-point, with the atoms held where r²SCAN left them after a search in PBEsol, and corrected for its size", "program": "VASP 6.6.1, with our DFT code for the band gap and the permittivities, and pydefect 0.10.1 for the correction"}, "notes": ["In such a compound of Ta, HSE06's gap may be too wide as well as too narrow, and the levels' depths err with it.", "The remaining notes are on the crystal's structure and ground state.", "In a wide-gap oxide of Ti, V, Nb, Ta, Mo or W, the gap in r²SCAN is typically 0 to 15% below the measured edge of absorption, by our tests."], "caution": "Some of these results are doubtful; see the notes after them.", "structure": {"cell": {"a": 5.141, "b": 4.781, "c": 5.686}, "sites": [["Sc", "2a", 0, 0, 0], ["Ta", "2b", 0.5, 0, 0.354], ["O", "4c", 0.1862, 0.212, 0.2857], ["O", "4c", 0.342, 0.738, 0.5638]], "relaxed_in": "r²SCAN", "starting_structure": "a calculated one from the Alexandria database"}, "values": {"host_band_gap_eV": 5.24, "stable_charges": [3, 2, -1], "further_charges_may_be_stable": true, "transition_levels": [{"charges": "+3/+2", "above_valence_band_eV": 1.37, "below_conduction_band_eV": 3.87}, {"charges": "+2/-1", "above_valence_band_eV": 1.84, "below_conduction_band_eV": 3.4}]}, "ground_state": {"method": "r²SCAN", "program": "our DFT code", "energy_above_hull_meV_per_atom": 17, "magnetic_order": "none"}, "notes_on_the_results": {"notes": ["Charges from +3 to −1 were calculated, in a supercell of 96 atoms whose images lie 11.1 Å apart. There, at one mean-value k-point, away from Γ, VASP relaxed 18 defect structures with PBEsol, and then, with r²SCAN, the best at each charge that the defect held. A relaxation stops, often at its first step in the second functional, once it is predicted to gain under 4 meV more in the first or 8 meV in the second, and that gain is counted. One that runs out of steps may have up to 50 meV left. The size correction (after Kumagai and Oba) uses a static permittivity of 21 to 27 by axis. Of two sites it is on the one that is lowest at a charge of −1, by 0.59 eV in PBEsol. Its other charges were started only there, and on another site its levels may differ.", "VASP then ran HSE06 on five of the defect's structures and on the perfect cell, with the atoms held. Those are the states that were stable in r²SCAN or might become so, and the hybrid hasn't tested any other charge. The valence-band top is the perfect cell's highest level, moved by r²SCAN's step from its k-point to the true top, and the gap of 5.2 eV is HSE06's by our DFT code. These values leave out spin–orbit coupling, which narrows the ground state's gap by 0.02 eV.", "As the Fermi level rises through the gap, the defect's charge goes from +3 to +2, then −1. (+3/+2) lies 1.37 eV above the valence-band top and 3.87 eV below the conduction-band bottom. (+2/−1) lies 1.84 eV above the valence-band top and 3.40 eV below the conduction-band bottom. It takes more than one electron at once (negative U), and there the charge +1 lies 0.60 eV higher and 0 lies 0.05 eV higher.", "Counting from the valence-band top, the study from r²SCAN's energies, in the same gap, has (+3/+2) at 1.18 eV; (+2/0) at 1.75 eV; (0/−1) at 1.80 eV.", "At a charge of −1, it has 2 Ta at 1.89 to 2.01 Å and 1 Sc at 2.11 Å, where O had 2 Ta at 1.91 to 2.16 Å and 1 Sc at 2.13 Å. At a charge of +2, with one unpaired electron and 68% of the atoms' spin on one N, it has 1 O at 1.37 Å and 1 Ta at 2.14 Å, where O had 2 Ta at 1.91 to 2.16 Å and 1 Sc at 2.13 Å (of which 1 Sc is now 3.12 Å away and 1 Ta is now 2.20 Å away), and lies 0.9 Å off the site. At a charge of +3, it has 2 O at 1.43 to 1.50 Å and 1 Ta at 2.14 Å, where O had 2 Ta at 1.91 to 2.16 Å and 1 Sc at 2.13 Å (of which 1 Sc is now 2.99 Å away and 1 Ta is now 2.46 Å away), and lies 1.1 Å off the site.", "No charge more positive than +3 was calculated, though it may reach one, so a level may be missing. Only the nearest neighbours are listed, so longer bonds may be left out.", "The remaining notes are on the crystal's structure and ground state.", "The crystal lies 17 meV per atom above another structure of this formula, one from the Materials Project in space group P2/c."], "on_the_method": {"known_error": "Only two deep acceptors' levels were checked, which were 0.06 and 0.13 eV deeper than measured."}}, "run_times": {"this_property": ["Our DFT code, r²SCAN single point (12 atoms, 72 k-points): 10 s on 4 vCPUs (AMD EPYC).", "Our DFT code, HSE06 single point with band energies (12 atoms, 36 k-points, bands at 1 k-point): 24 s on 16 vCPUs (AMD EPYC).", "Our DFT code, r²SCAN single point with band energies (12 atoms, 128 k-points, bands at 4 k-points): 13 s on 4 vCPUs (AMD EPYC).", "Our DFT code, r²SCAN DFPT Γ-point phonons, permittivity and Born charges with their ground state (12 atoms, 72 k-points, further k-points of its own for the field's response): 25 s on 16 vCPUs (AMD EPYC).", "pydefect, finite-size charge corrections, 24 runs: 2 to 4 s each on 4 vCPUs, summing to 56 s.", "Its runs, timed or not, include those on the perfect crystal, and the semilocal search for the defect's structures."]}}